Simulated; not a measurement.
{"material": "Ti(0001) on Hf-ended SrHfO₃(101) (orthorhombic perovskite structure)", "family": "metal films on oxides and halides", "design": {"metal": "Ti(0001)", "substrate": "SrHfO3(101):Hf"}, "interface": "Ti(0001) on Hf-ended SrHfO₃(101) (orthorhombic perovskite structure)", "metal_structure": "hcp", "model": "A clean film on a clean face, at 0 K. It is strained to a common cell with at least six of its atoms to a layer, and never to a smaller one or a multiple of that, even where the two lattices match, so it usually meets the face at many different sites. The work of adhesion is the work to part them, or twice the metal's surface energy if that is less. The contact angle follows from it by the Young–Dupré equation.", "method": "r²SCAN+rVV10 with PAW at 450 eV, in the DFT code. The learned potential PET-MAD searched for the face's reconstruction and the film's placing, and DFT relaxed the lowest that it found, with the ceramic's lower half held and the film's outer layers rigid. There is no dipole correction. Each material's crystal and surface energy, and an insulator's band edges, were calculated once beforehand, and aren't among this design's timed runs.", "check_against_measurements": {"summary": "The work of adhesion was compared with published wetting, mostly read at second hand (Harding 1970, Ogino 1973, Li 1992, Gladkikh 2015, and others). Nearly all is of liquid drops, whose works were divided by 0.78, the median ratio of the liquids' measured tensions to the calculated surface energies. On 46 pairs, changes were 0.73 J/m² off, against 0.84 for predicting none, but changes of substrate alone were no better than predicting none, and Fe, Co and Ni on silica came out about 1 J/m² too low. So the least change is supported only for a change of metal. A single contact angle, fitted to all pairs, does better, at 0.60. Pairs that reacted in the laboratory were left out, though some are allowed here, such as Ti on MgO. The angle was not scored, and the height and the barrier are unchecked. Three pairs that were found later, on Y₂O₃ and BaTiO₃, were missed by 0.4 to 0.6 J/m², and leave those figures nearly as they are. Only 16 of the listed crystals were compared, so the rest are unchecked, as are films of Sb, Bi and compounds.", "properties": {"work of adhesion": {"bar": "missed, with an error in a change of 0.73 J/m² where at most 0.45 was allowed, and 73% of signs right where 80% were needed", "least_change_taken_as_resolved": "0.8 J/m²"}}, "failed": {"a work of adhesion's change between two substrates": "an error in a change of 0.68 J/m², against a bar of 0.45 and 0.60 for predicting no change"}}, "known_limit": "The work to part is the strained film's, while the metal's surface energy is the unstrained one. The contact angle, the cap on the work of adhesion and any interface energy therefore mix the two, and may be biased where the strain changes the film's area by over 5%, as it does in this cell. The size of that bias wasn't calculated.", "warnings": ["This face's ending names its highest atoms, or an ionic crystal's highest cation, which needn't make up its whole outer plane."], "work_of_adhesion_J_per_m2": 2.2, "work_to_part_J_per_m2": 2.2, "work_to_part_before_sides_relax_J_per_m2": 3.71, "work_to_part_by_PET_MAD_J_per_m2": 1.94, "given_back_as_sides_relax_J_per_m2": {"film": 0.42, "ceramic": 1.09}, "contact_angle_degrees": 95, "metal_surface_energy_J_per_m2": 2.4, "ceramic_surface_energy_mean_of_both_faces_J_per_m2": 1.5, "first_layer_above_highest_ceramic_atom_angstrom": 1.32, "first_layer_to_nearest_ceramic_atom": {"Ti–O": {"least_angstrom": 1.93, "mean_angstrom": 2.4, "film_atoms": 17, "film_atoms_near_the_least": 13, "near_means_within_angstrom": 0.35}, "Ti–Hf": {"least_angstrom": 2.79, "mean_angstrom": 2.98, "film_atoms": 17, "film_atoms_near_the_least": 14, "near_means_within_angstrom": 0.35}, "Ti–Sr": {"least_angstrom": 4.0, "mean_angstrom": 4.68, "film_atoms": 17, "film_atoms_near_the_least": 3, "near_means_within_angstrom": 0.35}}, "in_the_top_angstrom_of_a_cell_of_the_bare_face": "8 O and 4 Hf", "area_angstrom2": 132.8, "film_principal_strains": [0.0566, -0.0044], "angle_as_laid_between_film_shortest_in_plane_bond_and_face_shortest_repeat_degrees": 9.4, "k_mesh": [3, 2, 1], "electron_barrier_with_HSE06_edges_eV": 1.43, "ceramic_HSE06_gap_on_its_mesh_eV": 5.88, "barrier_range_over_the_middle_atoms_eV": 0.54, "barrier_definition": "The bulk's HSE06 conduction edge, lined up on the electrostatic potential at the slab's middle atoms, less the slab's r²SCAN+rVV10 Fermi level. The range is the span of those atoms' line-ups. That span is between single sites of a thin, relaxed slab, and isn't the mean's error. In 173 test designs the innermost atoms alone moved the mean by at most about 0.25 eV.", "bulk_HSE06_and_r2SCAN_edges_seconds_on_16_CPUs": 79, "crystals": ["SrHfO₃ is indexed in Pnma, with a = 5.781 Å, b = 8.139 Å, c = 5.754 Å, as DFT relaxed it. It started from the Materials Project's entry mp-3378, which PET-MAD relaxed first."], "structure_relaxed_by_PET_MAD": {"cell_angstrom": [[0.0, -8.139, 0.0], [16.313, 0.0, 0.0], [0.0, 0.0, 30.47]], "elements": ["O", "O", "O", "O", "O", "O", "O", "O", "Hf", "Hf", "Hf", "Hf", "Hf", "Hf", "Hf", "Hf", "O", "O", "O", "O", "O", "O", "O", "O", "Sr", "Sr", "Sr", "Sr", "O", "O", "O", "O", "O", "O", "O", "O", "Sr", "Sr", "Sr", "Sr", "O", "O", "O", "O", "O", "O", "O", "O", "Hf", "Hf", "Hf", "Hf", "Hf", "Hf", "Hf", "Hf", "O", "O", "O", "O", "O", "O", "O", "O", "Sr", "Sr", "Sr", "Sr", "O", "O", "O", "O", "O", "O", "O", "O", "Sr", "Sr", "Sr", "Sr", "O", "O", "O", "O", "O", "O", "O", "O", "Hf", "Hf", "Hf", "Hf", "Hf", "Hf", "Hf", "Hf", "O", "O", "O", "O", "O", "O", "O", "O", "Sr", "Sr", "Sr", "Sr", "O", "O", "O", "O", "O", "O", "O", "O", "Sr", "Sr", "Sr", "Sr", "Ti", "Ti", "Ti", "Ti", "Ti", "Ti", "Ti", "Ti", "Ti", "Ti", "Ti", "Ti", "Ti", "Ti", "Ti", "Ti", "Ti", "Ti", "Ti", "Ti", "Ti", "Ti", "Ti", "Ti", "Ti", "Ti", "Ti", "Ti", "Ti", "Ti", "Ti", "Ti", "Ti", "Ti", "Ti", "Ti", "Ti", "Ti", "Ti", "Ti", "Ti", "Ti", "Ti", "Ti", "Ti", "Ti", "Ti", "Ti", "Ti", "Ti", "Ti", "Ti", "Ti", "Ti", "Ti", "Ti", "Ti", "Ti", "Ti", "Ti", "Ti", "Ti", "Ti", "Ti", "Ti", "Ti", "Ti", "Ti"], "positions_angstrom": [[10.47, -2.381, 16.76], [2.541, -2.031, 15.986], [12.22, -4.573, 16.029], [4.152, -4.553, 15.926], [12.215, -8.117, 16.492], [4.158, -7.676, 15.924], [14.474, -6.205, 16.061], [6.691, -6.019, 15.899], [10.184, 0.183, 15.667], [2.103, 0.068, 15.697], [14.285, -8.299, 15.675], [6.19, -8.107, 15.744], [14.26, -3.978, 15.932], [6.217, -3.993, 15.728], [10.191, -4.305, 15.622], [2.153, -4.172, 15.666], [13.975, -2.092, 15.204], [5.762, -1.994, 15.775], [8.245, -0.329, 15.744], [0.023, -0.476, 15.702], [8.263, -3.572, 15.627], [0.09, -3.868, 15.824], [10.023, -6.159, 14.882], [1.842, -6.133, 15.15], [12.354, -5.984, 13.562], [4.119, -6.108, 13.744], [-0.185, -6.069, 13.757], [7.92, -6.092, 13.589], [10.455, -3.669, 13.696], [2.259, -3.701, 13.687], [10.459, -0.498, 13.756], [2.264, -0.378, 13.694], [14.054, -7.8, 13.703], [5.992, -7.877, 13.706], [14.212, -4.386, 13.748], [5.944, -4.273, 13.703], [8.348, -2.02, 13.59], [0.146, -2.112, 13.686], [12.352, -2.069, 13.419], [4.17, -2.018, 13.651], [14.561, -2.029, 11.997], [6.383, -2.026, 12.017], [8.203, -4.304, 11.89], [0.059, -4.386, 11.885], [8.215, -7.907, 11.904], [0.038, -7.814, 11.912], [10.539, -6.11, 11.87], [2.446, -6.103, 11.877], [14.349, -0.014, 11.6], [6.157, -0.035, 11.6], [10.239, -0.004, 11.611], [2.064, -0.002, 11.63], [10.224, -4.068, 11.6], [2.082, -4.07, 11.606], [14.368, -4.051, 11.625], [6.152, -4.021, 11.602], [9.964, -2.037, 11.372], [1.74, -2.034, 11.403], [12.285, -0.276, 11.446], [4.126, -0.286, 11.457], [12.296, -3.832, 11.488], [4.126, -3.771, 11.432], [14.078, -6.1, 11.362], [5.987, -6.098, 11.402], [16.295, -6.105, 9.743], [8.139, -6.105, 9.743], [12.169, -6.105, 9.701], [4.013, -6.105, 9.701], [14.565, -3.755, 9.592], [6.409, -3.755, 9.592], [14.565, -0.316, 9.592], [6.409, -0.316, 9.592], [10.022, -7.838, 9.585], [1.866, -7.838, 9.585], [10.022, -4.372, 9.586], [1.866, -4.372, 9.586], [12.403, -2.035, 9.549], [4.247, -2.035, 9.549], [8.297, -2.035, 9.475], [0.141, -2.035, 9.475], [10.555, -2.035, 7.832], [2.399, -2.035, 7.832], [12.292, -4.447, 7.738], [4.136, -4.447, 7.738], [12.293, -7.763, 7.739], [4.136, -7.763, 7.739], [14.728, -6.105, 7.79], [6.572, -6.105, 7.79], [10.256, -8.119, 7.498], [2.1, -8.119, 7.498], [10.256, -4.092, 7.498], [2.1, -4.092, 7.498], [14.327, -0.013, 7.513], [6.171, -0.013, 7.513], [14.327, -4.058, 7.513], [6.171, -4.058, 7.513], [13.905, -2.035, 7.35], [5.749, -2.035, 7.35], [8.219, -0.373, 7.348], [0.062, -0.373, 7.348], [8.219, -3.698, 7.348], [0.062, -3.698, 7.348], [9.945, -6.105, 7.154], [1.788, -6.105, 7.154], [12.31, -6.105, 5.717], [4.154, -6.105, 5.717], [16.077, -6.105, 5.688], [7.92, -6.105, 5.688], [10.437, -3.724, 5.5], [2.281, -3.724, 5.5], [10.438, -0.348, 5.5], [2.281, -0.348, 5.5], [14.201, -7.808, 5.519], [6.045, -7.808, 5.519], [14.201, -4.402, 5.519], [6.045, -4.402, 5.519], [8.526, -2.035, 5.574], [0.37, -2.035, 5.574], [12.217, -2.036, 5.59], [4.061, -2.036, 5.59], [13.618, -9.187, 18.306], [12.436, -6.293, 17.576], [11.678, -11.743, 17.956], [16.349, -8.998, 17.802], [15.192, -6.357, 17.923], [14.284, -11.924, 18.814], [19.027, -10.153, 17.924], [18.052, -6.744, 18.436], [16.682, -11.985, 17.914], [22.032, -10.302, 17.992], [20.687, -7.576, 17.941], [20.459, -12.718, 17.952], [25.055, -11.178, 17.779], [24.454, -8.261, 17.975], [23.097, -5.88, 17.927], [27.114, -9.017, 18.175], [26.04, -5.793, 18.397], [14.886, -10.143, 20.543], [13.773, -7.276, 20.227], [12.535, -12.97, 20.337], [17.555, -10.693, 20.321], [16.529, -7.858, 20.37], [15.876, -13.261, 20.442], [20.541, -11.104, 20.312], [19.483, -8.358, 20.333], [18.672, -5.183, 20.321], [23.364, -11.896, 20.011], [22.429, -8.662, 20.208], [21.401, -5.973, 20.291], [26.238, -12.042, 20.314], [25.225, -9.483, 20.259], [24.328, -6.554, 20.386], [12.029, -10.052, 20.302], [27.297, -7.168, 20.311], [13.461, -9.032, 22.657], [12.502, -6.159, 22.657], [11.542, -11.426, 22.657], [16.34, -9.511, 22.657], [15.38, -6.638, 22.657], [14.421, -11.905, 22.657], [19.219, -9.99, 22.657], [18.259, -7.117, 22.657], [17.3, -12.384, 22.657], [22.098, -10.468, 22.657], [21.138, -7.596, 22.657], [20.178, -12.862, 22.657], [24.976, -10.947, 22.657], [24.017, -8.074, 22.657], [23.057, -5.202, 22.657], [26.895, -8.553, 22.657], [25.936, -5.681, 22.657], [14.741, -10.149, 24.97], [13.781, -7.277, 24.97], [12.822, -12.543, 24.97], [17.619, -10.628, 24.97], [16.66, -7.755, 24.97], [15.7, -13.022, 24.97], [20.498, -11.107, 24.97], [19.539, -8.234, 24.97], [18.579, -5.361, 24.97], [23.377, -11.586, 24.97], [22.417, -8.713, 24.97], [21.458, -5.84, 24.97], [26.256, -12.064, 24.97], [25.296, -9.192, 24.97], [24.336, -6.319, 24.97], [11.862, -9.67, 24.97], [27.215, -6.798, 24.97]]}, "structure_relaxed_by_DFT": {"cell_angstrom": [[0.0, -8.139, 0.0], [16.313, 0.0, 0.0], [0.0, 0.0, 30.47]], "elements": ["O", "O", "O", "O", "O", "O", "O", "O", "Hf", "Hf", "Hf", "Hf", "Hf", "Hf", "Hf", "Hf", "O", "O", "O", "O", "O", "O", "O", "O", "Sr", "Sr", "Sr", "Sr", "O", "O", "O", "O", "O", "O", "O", "O", "Sr", "Sr", "Sr", "Sr", "O", "O", "O", "O", "O", "O", "O", "O", "Hf", "Hf", "Hf", "Hf", "Hf", "Hf", "Hf", "Hf", "O", "O", "O", "O", "O", "O", "O", "O", "Sr", "Sr", "Sr", "Sr", "O", "O", "O", "O", "O", "O", "O", "O", "Sr", "Sr", "Sr", "Sr", "O", "O", "O", "O", "O", "O", "O", "O", "Hf", "Hf", "Hf", "Hf", "Hf", "Hf", "Hf", "Hf", "O", "O", "O", "O", "O", "O", "O", "O", "Sr", "Sr", "Sr", "Sr", "O", "O", "O", "O", "O", "O", "O", "O", "Sr", "Sr", "Sr", "Sr", "Ti", "Ti", "Ti", "Ti", "Ti", "Ti", "Ti", "Ti", "Ti", "Ti", "Ti", "Ti", "Ti", "Ti", "Ti", "Ti", "Ti", "Ti", "Ti", "Ti", "Ti", "Ti", "Ti", "Ti", "Ti", "Ti", "Ti", "Ti", "Ti", "Ti", "Ti", "Ti", "Ti", "Ti", "Ti", "Ti", "Ti", "Ti", "Ti", "Ti", "Ti", "Ti", "Ti", "Ti", "Ti", "Ti", "Ti", "Ti", "Ti", "Ti", "Ti", "Ti", "Ti", "Ti", "Ti", "Ti", "Ti", "Ti", "Ti", "Ti", "Ti", "Ti", "Ti", "Ti", "Ti", "Ti", "Ti", "Ti"], "positions_angstrom": [[10.46, -2.375, 16.711], [2.511, -2.0, 15.933], [12.244, -4.491, 15.87], [4.143, -4.545, 15.873], [12.214, -8.099, 16.383], [4.181, -7.724, 15.858], [14.441, -6.219, 16.077], [6.648, -6.042, 15.906], [10.232, 0.171, 15.623], [2.066, 0.158, 15.739], [14.235, -8.318, 15.643], [6.189, -8.122, 15.745], [14.282, -3.952, 15.93], [6.227, -4.029, 15.724], [10.203, -4.278, 15.59], [2.142, -4.196, 15.584], [14.111, -2.095, 15.064], [5.837, -2.012, 15.793], [8.262, -0.308, 15.751], [-0.017, -0.414, 15.654], [8.256, -3.627, 15.51], [0.115, -3.922, 15.767], [10.051, -6.158, 14.882], [1.902, -6.108, 14.944], [12.353, -5.951, 13.589], [4.128, -6.143, 13.722], [-0.213, -6.085, 13.769], [7.927, -6.082, 13.616], [10.461, -3.646, 13.654], [2.292, -3.637, 13.64], [10.463, -0.516, 13.718], [2.26, -0.372, 13.677], [14.022, -7.783, 13.682], [6.037, -7.903, 13.712], [14.216, -4.405, 13.7], [5.924, -4.268, 13.689], [8.349, -2.02, 13.591], [0.159, -2.087, 13.718], [12.382, -2.095, 13.403], [4.152, -1.98, 13.728], [14.588, -2.029, 11.966], [6.437, -2.029, 11.98], [8.21, -4.339, 11.872], [0.076, -4.416, 11.861], [8.228, -7.868, 11.885], [0.038, -7.798, 11.898], [10.573, -6.111, 11.85], [2.486, -6.1, 11.824], [14.353, -0.012, 11.601], [6.168, -0.038, 11.607], [10.25, -0.006, 11.613], [2.072, -0.004, 11.656], [10.23, -4.067, 11.601], [2.096, -4.063, 11.606], [14.386, -4.06, 11.635], [6.149, -4.023, 11.615], [9.954, -2.037, 11.336], [1.749, -2.03, 11.349], [12.292, -0.297, 11.415], [4.143, -0.296, 11.46], [12.303, -3.82, 11.456], [4.138, -3.767, 11.382], [14.076, -6.106, 11.321], [5.977, -6.104, 11.4], [16.295, -6.105, 9.743], [8.139, -6.105, 9.743], [12.169, -6.105, 9.701], [4.013, -6.105, 9.701], [14.565, -3.755, 9.592], [6.409, -3.755, 9.592], [14.565, -0.316, 9.592], [6.409, -0.316, 9.592], [10.022, -7.838, 9.585], [1.866, -7.838, 9.585], [10.022, -4.372, 9.586], [1.866, -4.372, 9.586], [12.403, -2.035, 9.549], [4.247, -2.035, 9.549], [8.297, -2.035, 9.475], [0.141, -2.035, 9.475], [10.555, -2.035, 7.832], [2.399, -2.035, 7.832], [12.292, -4.447, 7.738], [4.136, -4.447, 7.738], [12.293, -7.763, 7.739], [4.136, -7.763, 7.739], [14.728, -6.105, 7.79], [6.572, -6.105, 7.79], [10.256, -8.119, 7.498], [2.1, -8.119, 7.498], [10.256, -4.092, 7.498], [2.1, -4.092, 7.498], [14.327, -0.013, 7.513], [6.171, -0.013, 7.513], [14.327, -4.058, 7.513], [6.171, -4.058, 7.513], [13.905, -2.035, 7.35], [5.749, -2.035, 7.35], [8.219, -0.373, 7.348], [0.062, -0.373, 7.348], [8.219, -3.698, 7.348], [0.062, -3.698, 7.348], [9.945, -6.105, 7.154], [1.788, -6.105, 7.154], [12.31, -6.105, 5.717], [4.154, -6.105, 5.717], [16.077, -6.105, 5.688], [7.92, -6.105, 5.688], [10.437, -3.724, 5.5], [2.281, -3.724, 5.5], [10.438, -0.348, 5.5], [2.281, -0.348, 5.5], [14.201, -7.808, 5.519], [6.045, -7.808, 5.519], [14.201, -4.402, 5.519], [6.045, -4.402, 5.519], [8.526, -2.035, 5.574], [0.37, -2.035, 5.574], [12.217, -2.036, 5.59], [4.061, -2.036, 5.59], [13.6, -9.266, 18.333], [12.508, -6.28, 17.568], [11.719, -11.754, 17.896], [16.28, -9.126, 17.735], [15.336, -6.377, 17.893], [14.282, -11.955, 18.717], [18.964, -10.128, 17.855], [18.096, -7.182, 18.493], [16.769, -12.093, 17.945], [22.019, -10.425, 17.99], [20.621, -7.481, 17.909], [20.376, -12.67, 17.897], [25.112, -11.16, 17.797], [24.557, -8.156, 17.935], [23.088, -5.868, 17.974], [27.126, -9.004, 18.159], [26.07, -5.741, 18.359], [14.913, -10.199, 20.47], [13.805, -7.277, 20.167], [12.589, -12.942, 20.324], [17.599, -10.652, 20.255], [16.517, -7.945, 20.33], [15.854, -13.294, 20.388], [20.522, -11.184, 20.249], [19.65, -8.463, 20.322], [18.639, -5.223, 20.217], [23.418, -11.882, 19.975], [22.484, -8.62, 19.998], [21.333, -6.009, 20.208], [26.23, -12.052, 20.292], [25.231, -9.471, 20.216], [24.359, -6.572, 20.297], [12.022, -10.065, 20.278], [27.344, -7.136, 20.23], [13.452, -9.052, 22.567], [12.493, -6.179, 22.567], [11.533, -11.446, 22.567], [16.331, -9.53, 22.567], [15.372, -6.658, 22.567], [14.412, -11.924, 22.567], [19.21, -10.009, 22.567], [18.25, -7.136, 22.567], [17.291, -12.403, 22.567], [22.089, -10.488, 22.567], [21.129, -7.615, 22.567], [20.169, -12.882, 22.567], [24.967, -10.967, 22.567], [24.008, -8.094, 22.567], [23.048, -5.221, 22.567], [26.886, -8.573, 22.567], [25.927, -5.7, 22.567], [14.732, -10.169, 24.88], [13.772, -7.296, 24.88], [12.813, -12.563, 24.88], [17.61, -10.648, 24.88], [16.651, -7.775, 24.88], [15.691, -13.042, 24.88], [20.489, -11.126, 24.88], [19.53, -8.254, 24.88], [18.57, -5.381, 24.88], [23.368, -11.605, 24.88], [22.408, -8.732, 24.88], [21.449, -5.86, 24.88], [26.247, -12.084, 24.88], [25.287, -9.211, 24.88], [24.328, -6.339, 24.88], [11.853, -9.69, 24.88], [27.206, -6.817, 24.88]]}, "notes_on_the_results": {"warnings": ["The ceramic's top, from which the height is taken, is at its highest O, and 0.67 Å above the bare face's. Of the atoms in its outer 1 Å, 8 of 16 O have risen by 0.11 to 0.67 Å, 4 of 8 Hf have risen by 0.13 to 0.34 Å and 4 of 16 O have sunk by 0.11 to 0.57 Å. The rest have kept their heights within 0.1 Å."]}, "run_times": ["search of a film's placings with PET-MAD (188 atoms): 282 s on 16 vCPUs (AMD EPYC).", "r²SCAN+rVV10 relaxation of a slab, 5 runs (68 to 188 atoms): 57 to 2,685 s each on 16 vCPUs (AMD EPYC).", "r²SCAN+rVV10 levels of a slab (188 atoms): 283 s on 16 vCPUs (Intel Xeon)."]}